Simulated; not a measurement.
{"formula": "C26H26Br2CuN6O2S2", "space_group": "P-1", "property": "Bader charges", "method": {"name": "r²SCAN+rVV10, with Bader's analysis of the density", "program": "our DFT code", "known_error": "In our tests on over 100 crystals, our DFT code's and VASP's mean charges of an element differed by 0.01 e in the median, and by about 0.3 e at most, in perchlorates, where our DFT code's match a calculation with all the electrons."}, "notes": ["Sites are numbered by element in the order of the structure's list, and are given only where an element's atoms differ by 0.05 e or more.", "A Bader charge is not an oxidation state: in a salt it's usually smaller, and in an alloy it also counts how the atoms share the space.", "Our own script averages the atoms' charges, and gives any maximum of the density on a bond between two like atoms of a non-metal or metalloid to those atoms.", "The remaining notes are on the crystal's structure and ground state.", "r²SCAN binds monovalent Cu in oxides too weakly against divalent Cu and the metal, by about 0.1 eV for each Cu atom in our test against measurement. So it makes Cu₂O unstable against CuO and Cu, though the real one is stable. r²SCAN binds monovalent Cu in halides too weakly against divalent Cu and the metal, by 0.3 to 0.5 eV for each Cu atom in our tests against measurement. So it makes the real CuCl, CuBr and CuI unstable, and halides with less Cu too stable.", "Without a U, the gap in r²SCAN+rVV10 of a compound with moments on an open d shell can be several times too narrow.", "r²SCAN+rVV10 can choose the wrong magnetic order, or give one to a crystal that really has none."], "caution": "The crystal's structure or ground state is in some doubt; see the notes after the results.", "values": {"mean_charges_e": {"N": -1.33, "H": 0.14, "Cu": 1.18, "C": 0.27, "O": -1.23, "S": 0.1, "Br": -0.72}, "charges_of_unlike_sites_e": {"H1": 0.07, "H2": 0.09, "H3": 0.09, "H4": 0.04, "H5": 0.12, "H6": 0.06, "H7": 0.06, "H8": 0.06, "H9": 0.06, "H10": 0.11, "H11": 0.07, "H12": 0.48, "H13": 0.47, "C1": -0.01, "C2": 0.5, "C3": -0.03, "C4": 1.03, "C5": -0.02, "C6": 0.0, "C7": 0.0, "C8": -0.14, "C9": 1.99, "C10": -0.03, "C11": -0.19, "C12": 0.36, "C13": 0.0}, "mean_basin_volumes_Å3": {"N": 12.6, "H": 5.8, "Cu": 10.1, "C": 9.8, "O": 15.1, "S": 25.7, "Br": 40.3}}, "structure": {"cell": {"a": 7.768, "b": 8.13, "c": 12.315, "alpha": 104.65, "beta": 92.53, "gamma": 117.33}, "sites": [["N", "2i", 0.0428, 0.8207, 0.0669], ["N", "2i", 0.2966, 0.8317, 0.9647], ["N", "2i", 0.3645, 0.8883, 0.7961], ["H", "2i", 0.0727, 0.1313, 0.3835], ["H", "2i", 0.1405, 0.4203, 0.7448], ["H", "2i", 0.1359, 0.4967, 0.2168], ["H", "2i", 0.1571, 0.6171, 0.4114], ["H", "2i", 0.1868, 0.2156, 0.8477], ["H", "2i", 0.1917, 0.9185, 0.3849], ["H", "2i", 0.2411, 0.377, 0.3935], ["H", "2i", 0.2368, 0.6021, 0.6048], ["H", "2i", 0.3128, 0.1987, 0.3477], ["H", "2i", 0.336, 0.6203, 0.0772], ["H", "2i", 0.4019, 0.2052, 0.7464], ["H", "2i", 0.4006, 0.7861, 0.9543], ["H", "2i", 0.4499, 0.8238, 0.8029], ["Cu", "1a", 0, 0, 0], ["C", "2i", 0.0434, 0.3674, 0.8029], ["C", "2i", 0.0709, 0.2528, 0.8596], ["C", "2i", 0.1086, 0.5891, 0.1766], ["C", "2i", 0.1839, 0.7725, 0.0446], ["C", "2i", 0.2093, 0.7454, 0.4849], ["C", "2i", 0.2226, 0.6586, 0.0994], ["C", "2i", 0.2287, 0.916, 0.4698], ["C", "2i", 0.2275, 0.2431, 0.4043], ["C", "2i", 0.2499, 0.8847, 0.8759], ["C", "2i", 0.2536, 0.7359, 0.5927], ["C", "2i", 0.2961, 0.0824, 0.5639], ["C", "2i", 0.3197, 0.9019, 0.6865], ["C", "2i", 0.344, 0.0753, 0.6731], ["O", "2i", 0.1141, 0.925, 0.8674], ["S", "2i", 0.3294, 0.3051, 0.5521], ["Br", "2i", 0.3923, 0.3181, 0.1194]], "relaxed_in": "r²SCAN+rVV10", "starting_structure": "a measured one from the Crystallography Open Database"}, "ground_state": {"method": "r²SCAN+rVV10", "program": "our DFT code", "energy_above_hull_meV_per_atom": 194, "magnetic_order": "ferromagnetic", "kind_of_order_is_decided_in_this_method": false}, "notes_on_the_results": {"notes": ["The remaining notes are on the crystal's structure and ground state.", "The magnetic order is undecided, since the lowest states are too close to rank with confidence. The spins lie 7.8 Å or more apart and hardly couple, so they would be paramagnetic at all but the lowest temperatures."]}, "run_times": {"this_property": ["Our DFT code, r²SCAN+rVV10 single point with Bader charges (65 atoms, 80 k-points, spin-polarised): 3.4 min on 16 vCPUs (Intel Xeon)."]}}